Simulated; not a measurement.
{"formula": "Y4Ni2GaGe4", "space_group": "C2/m", "property": "optical response and colour of a metal", "method": {"name": "r²SCAN", "program": "dft", "known_error": "In our tests on 21 metals, its reflectance near 633 nm missed the measured one by 4 percentage points in the median, but by 19 to 28 in copper, TiN and AuAl₂, and in an earlier test by 38 in VN."}, "notes": ["The spectrum is that of independent particles, without local fields or spin–orbit coupling. The free electrons' damping isn't calculated, but taken as 0.1 eV. The transitions between bands are smeared by 0.1 eV, and their lifetimes, which would smooth peaks and dips, are left out.", "A reflectance is a flat surface's at normal incidence, and the colour is that of its mirror reflection in daylight. They and ε are means over polarisations. The film is free-standing and has that mean ε, and the sunlight is AM1.5G. The sphere is far smaller than the wavelength, and a value for a range is a mean over photon energy.", "The lowest plasmon is taken as the first energy at which ε₁ rises through zero with an ε₂ under 2, or under 5 if that zero is sharp. The strongest peak of energy loss can lie far higher. Over 8 eV ε₁ often grazes zero, so the plasmon can be many eV wide, and another zero could have counted. Its energy hasn't been tested against measurement."], "values": {"unscreened_plasma_energy_of_free_electrons_eV": 2.62, "least_unscreened_plasma_energy_over_polarisations_eV": 2.07, "polarisation_of_plasmon_and_onset": "in the direction in which the crystal conducts best", "lowest_plasmon_eV": 15.52, "interband_onset_eV": null, "reflectance_percent": {"450 nm": 47, "550 nm": 52, "633 nm": 51, "650 nm": 51}, "permittivity_at_633_nm": {"ε1": 4.1, "ε2": 20}, "interband_ε2": {"0.5 eV": 33, "0.75 eV": 33, "1 eV": 28, "1.25 eV": 27, "1.5 eV": 24, "2 eV": 20, "3 eV": 14, "5 eV": 8.7}, "colour_CIELAB": {"L*": 77, "a*": -1, "b*": 4, "C*": 4}, "sunlight_absorbed_by_an_opaque_piece_percent": 47, "daylight_through_a_10_nm_film_percent": 24, "width_of_hyperbolic_range_eV": 0.0, "absorption_of_a_small_sphere_in_water_um2_per_um3": {"400 to 700 nm": 14, "700 to 1350 nm": 4.9}, "mean_interband_ε2_from_800_to_2500_nm": 29}, "structure": {"cell": {"a": 15.323, "b": 4.217, "c": 6.925, "beta": 107.99}, "sites": [["Y", "4i", 0.3485, 0, 0.0589], ["Y", "4i", 0.4088, 0, 0.6132], ["Ni", "4i", 0.2146, 0, 0.6519], ["Ga", "2a", 0, 0, 0], ["Ge", "4i", 0.0629, 0, 0.6662], ["Ge", "4i", 0.2073, 0, 0.2806]], "relaxed_in": "r²SCAN", "starting_structure": "a calculated one, made by putting other elements into a structure from the Materials Project or the Crystallography Open Database and relaxing it with the learned potential PET-OMat"}, "ground_state": {"method": "r²SCAN", "program": "dft", "energy_above_hull_meV_per_atom": 12, "magnetic_order": "none"}, "notes_on_the_results": {"notes": ["The free electrons' plasma energy is 2.62 eV (3.0 along b, 2.7 at 49° from a and 2.1 at 31° from c). The plasmon is given for light polarised in the direction in which the crystal conducts best. That polarisation's ε₁ first rises through zero at 0.72 eV, but with an ε₂ of 26 that is too damped to count as a plasmon. The lowest zero that is sharp, or has little loss, is the plasmon at 15.52 eV.", "For light polarised in the direction in which the crystal conducts best, the ε₂ of the transitions between bands is already over 1 at 0.3 eV, the lowest energy that is looked at, so no onset is given. A clear window, in which it stays under 1 just above the plasmon, is looked for only where the plasmon lies under 5 eV.", "At 633 nm, by axis, ε is 0.41 + 19i nearly perpendicular to the ab plane, 3.0 + 25i at 6° from a and 8.8 + 16i along b. Depending on the polarisation, the reflectance runs from 45 to 55%, a contrast of 11 points by the unrounded values.", "The absorption of a small sphere of it in water has no strong, clear peak between 0.5 and 5 eV, but rises to 59 μm² per μm³ by 5 eV. The sphere's plasmon needs ε₁ near −3.5 and a small ε₂.", "From 2.13 eV to 5.40 eV, ε₁ is negative for one polarisation and positive for another, and that is the widest of several such stretches. But to count as hyperbolic it has to be larger in size than ε₂ in both, and no such range is 0.05 eV wide. Within that stretch it comes nearest at 3.73 eV, where ε is −2.2 + 13i at 39° from a and 1.9 + 11i along b."]}, "run_times": {"this_property": ["r²SCAN single point with independent-particle optics (11 atoms, 336 k-points, 92 empty bands, k·p interpolation between the k-points): 31 min on 16 vCPUs (Intel Xeon)."]}}